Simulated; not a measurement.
{"formula": "Ba3Ag4Sn4", "space_group": "Immm", "property": "Bader charges", "method": {"name": "r²SCAN, with Bader's analysis of the density", "program": "our DFT code", "known_error": "In our tests on over 100 crystals, our DFT code's and VASP's mean charges of an element differed by 0.01 e in the median, and by about 0.3 e at most, in perchlorates, where our DFT code's match a calculation with all the electrons."}, "notes": ["Sites are numbered by element in the order of the structure's list, and are given only where an element's atoms differ by 0.05 e or more.", "A Bader charge is not an oxidation state: in a salt it's usually smaller, and in an alloy it also counts how the atoms share the space.", "Our own script averages the atoms' charges, and gives any maximum of the density on a bond between two like atoms of a non-metal or metalloid to those atoms.", "Electrons between the atoms, as in an electride, count as an atom's unless the density has a maximum there.", "The values leave out spin–orbit coupling."], "values": {"mean_charges_e": {"Ba": 1.3, "Ag": -0.51, "Sn": -0.46}, "charges_of_unlike_sites_e": {"Ag1": -0.43, "Ag2": -0.59, "Sn1": -0.66, "Sn2": -0.27}, "mean_basin_volumes_Å3": {"Ba": 29.3, "Ag": 27.3, "Sn": 33.4}}, "structure": {"cell": {"a": 4.872, "b": 4.876, "c": 27.849}, "sites": [["Ba", "2a", 0, 0, 0], ["Ba", "4j", 0.5, 0, 0.348], ["Ag", "4i", 0, 0, 0.2496], ["Ag", "4j", 0.5, 0, 0.0986], ["Sn", "4i", 0, 0, 0.4489], ["Sn", "4j", 0.5, 0, 0.1987]], "relaxed_in": "r²SCAN", "starting_structure": "a calculated one from the Alexandria database"}, "ground_state": {"method": "r²SCAN", "program": "our DFT code", "energy_above_hull_meV_per_atom": 22, "magnetic_order": "none"}, "run_times": {"this_property": ["Our DFT code, r²SCAN single point with Bader charges (11 atoms, 280 k-points): 56 s on 4 vCPUs (AMD EPYC)."]}}